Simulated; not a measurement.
{"material": "amorphous Si₈₃N₁₇ at 2.247 g/cm³", "family": "covalent amorphous films", "design": {"base": "Si", "second": "N", "second_percent": 17, "third": null, "third_percent": 0, "fourth": null, "fourth_percent": 0, "packing": 91}, "nominal_atomic_percent": {"N": 17.0, "Si": 83.0}, "method": "One cell of this glass, which learned potentials quenched from the melt and DFT then relaxed. One cell's values scatter about the glass's. Springs hindered gas molecules from forming while it was hot, and where there is Si they also hinder any O from bonding to C or H. The density is an input. So fast a quench leaves far more dangling bonds than a real film has, and the composition may really crystallise or unmix. VASP then calculated the cells in r²SCAN+rVV10 at one k-point, without spin. A cell counts as relaxed if no force is over 0.15 eV/Å. A learned potential proposes how the ions follow a strain or a field, and directions in which it slides are pinned. That can leave one cell's modulus a fifth too high. The moduli are Voigt's averages, an upper bound. Neighbours are counted within 0.4 Å of the sum of their covalent radii but not across four-membered rings, and their means are over the atoms other than hydrogen. The mean bond length averages each kind of bond's median, and leaves out bonds to hydrogen. The formation energy is from the elements' crystals and molecules, whose runs had their own cutoff and k-meshes, with no correction. The electrons' responses are plain r²SCAN's. The spectrum is of independent electrons on a finer mesh, with the empty bands raised by HSE06's shift. The index is at 633 nm, from ε∞ in a finite field, with that spectrum's dispersion. A defect's absorption can pull a cell's index below √ε∞.", "check_against_measurements": {"summary": "Against measurements on deposited films, at their measured densities, this method's mean error, and its root-mean-square error in a change, were: Young's modulus 15% high and 31% (9 cases, and 4 with no value); index 31% high and 76% (10 cases, and 7 with no value); dielectric constant κ 4% low and 23% (13 cases, and 1 with no value). Over amorphous materials of all sorts, they were 1% high and 2% for 50 bond lengths, and 1% high and 13% for 53 coordination numbers. The index did no better than predicting no change. No formation energy or thermal conductivity was compared.", "properties": {"Young's modulus": {"bar": "missed, with an error in a change of 31%, against a bar of 22% and 143% for predicting no change", "least_change_taken_as_resolved": "37%"}, "dielectric constant κ": {"bar": "missed, with an error in a change of 23%, against a bar of 15% and 40% for predicting no change", "least_change_taken_as_resolved": "27%"}, "mean bond length": {"bar": "missed, with an error in a change of 2.7% among films, against a bar of 2% and 22% for predicting no change", "least_change_taken_as_resolved": "4%"}, "mean coordination number": {"bar": "missed, with an error in a change of 13% (15% among films), against a bar of 10% and 69% for predicting no change", "least_change_taken_as_resolved": "17%"}}, "failed": {"refractive index": "an error in a change of 76%, against a bar of 3.5% and 18% for predicting no change"}}, "atoms_in_the_cell": {"N": 18, "Si": 85}, "density_g_per_cm3": 2.247, "youngs_modulus_gpa": 119.448, "mean_coordination": 3.786, "mean_bond_length_angstrom": 2.223, "formation_energy_ev_per_atom": -0.066, "pressure_gpa": -4.294, "bulk_modulus_gpa": 70.739, "shear_modulus_gpa": 49.012, "hse06_gap_between_levels_at_gamma_ev": 0.191, "failures": ["It gave no response to a field. Its gap in r²SCAN is under 0.25 eV, which is too narrow for a finite field."], "structure_from_the_learned_potential": {"cubic_cell_side_angstrom": 12.494, "positions_angstrom": {"N": [[2.15, 4.959, 1.138], [0.089, 0.493, 3.964], [1.398, 2.366, 2.253], [2.027, 2.242, 5.025], [1.529, 5.215, 10.748], [1.928, 10.856, 3.113], [8.158, 0.473, 2.175], [3.504, 2.628, 0.471], [0.124, 1.553, 7.117], [1.722, 11.952, 5.807], [3.833, 3.52, 3.192], [6.542, 2.394, 3.716], [10.012, 11.456, 3.932], [4.396, 4.942, 11.844], [9.977, 8.742, 3.107], [5.823, 2.398, 11.279], [12.282, 10.112, 4.666], [5.932, 3.771, 1.339]], "Si": [[7.652, 10.472, 9.249], [8.979, 5.733, 1.744], [12.216, 5.966, 3.802], [6.104, 9.525, 2.074], [1.45, 6.368, 2.023], [6.445, 0.688, 11.611], [3.013, 5.944, 5.225], [11.834, 12.065, 1.161], [11.585, 4.418, 8.543], [10.576, 9.852, 4.385], [6.639, 1.674, 5.338], [9.102, 7.096, 9.703], [10.051, 6.952, 3.449], [6.804, 11.704, 5.11], [6.056, 4.579, 7.608], [12.399, 8.285, 11.245], [4.877, 2.791, 6.552], [8.834, 9.518, 1.936], [10.982, 0.282, 3.315], [8.566, 7.671, 0.467], [9.822, 11.078, 0.16], [5.423, 11.031, 0.131], [3.09, 11.62, 0.008], [10.433, 5.061, 0.049], [11.48, 2.848, 6.741], [8.851, 2.429, 6.336], [5.192, 10.1, 4.236], [0.845, 6.756, 5.773], [1.244, 6.793, 9.999], [2.791, 11.122, 10.254], [9.35, 8.714, 6.17], [12.476, 0.895, 8.774], [11.672, 3.684, 4.473], [9.345, 4.9, 9.028], [4.012, 9.911, 7.6], [11.604, 9.739, 9.57], [8.54, 6.541, 5.226], [0.572, 1.647, 0.84], [1.321, 8.407, 0.633], [6.794, 3.248, 9.951], [7.991, 2.139, 2.737], [2.709, 5.421, 12.014], [7.495, 10.017, 6.857], [0.57, 3.823, 10.291], [8.626, 3.955, 11.308], [9.84, 1.961, 11.64], [12.401, 6.546, 7.942], [1.38, 10.704, 1.457], [5.146, 6.398, 6.154], [5.55, 8.792, 6.215], [5.141, 6.51, 12.271], [4.955, 3.392, 12.432], [4.383, 12.04, 8.688], [7.683, 3.831, 1.113], [8.332, 4.707, 6.874], [2.722, 3.402, 1.822], [10.592, 8.149, 8.132], [10.439, 7.178, 11.629], [2.854, 9.565, 3.916], [1.898, 1.97, 9.839], [10.142, 0.794, 9.633], [8.125, 1.655, 8.575], [2.558, 1.401, 12.105], [3.124, 7.742, 11.66], [0.777, 2.105, 3.834], [5.576, 3.725, 3.051], [6.055, 9.553, 10.755], [0.821, 11.191, 8.936], [11.764, 3.177, 12.161], [8.475, 0.462, 0.419], [7.06, 7.479, 11.184], [3.241, 7.296, 3.206], [0.87, 11.507, 4.354], [3.905, 9.138, 9.846], [1.683, 1.135, 6.353], [9.867, 2.27, 4.051], [9.762, 10.997, 10.269], [5.382, 7.219, 2.124], [8.376, 11.579, 3.26], [3.273, 3.488, 4.883], [1.019, 9.057, 5.447], [1.863, 10.59, 6.936], [6.622, 0.014, 9.352], [3.355, 1.525, 7.947], [6.346, 5.956, 4.068]]}}, "structure_relaxed_by_dft": {"cubic_cell_side_angstrom": 12.494, "positions_angstrom": {"N": [[2.155, 4.99, 1.118], [0.091, 0.497, 3.973], [1.396, 2.38, 2.251], [2.03, 2.245, 5.025], [1.505, 5.226, 10.729], [1.921, 10.839, 3.119], [8.137, 0.435, 2.174], [3.487, 2.646, 0.47], [0.125, 1.534, 7.109], [1.737, 11.956, 5.814], [3.822, 3.531, 3.195], [6.522, 2.38, 3.692], [9.992, 11.459, 3.967], [4.408, 4.945, 11.839], [10.028, 8.755, 3.112], [5.801, 2.36, 11.309], [12.284, 10.129, 4.7], [5.93, 3.774, 1.343]], "Si": [[7.658, 10.483, 9.228], [8.972, 5.727, 1.738], [12.202, 5.954, 3.79], [6.091, 9.524, 2.093], [1.439, 6.385, 2.0], [6.452, 0.659, 11.624], [3.017, 5.95, 5.254], [11.833, 12.086, 1.183], [11.58, 4.381, 8.524], [10.582, 9.861, 4.419], [6.63, 1.665, 5.327], [9.118, 7.036, 9.728], [10.063, 6.963, 3.429], [6.768, 11.701, 5.112], [6.081, 4.567, 7.628], [12.404, 8.353, 11.229], [4.882, 2.803, 6.558], [8.916, 9.535, 1.92], [10.969, 0.288, 3.32], [8.591, 7.686, 0.478], [9.868, 11.072, 0.13], [5.424, 11.015, 0.122], [3.083, 11.643, 0.025], [10.434, 5.092, 0.031], [11.443, 2.812, 6.734], [8.812, 2.4, 6.282], [5.178, 10.088, 4.251], [0.838, 6.761, 5.754], [1.152, 6.782, 9.97], [2.802, 11.113, 10.271], [9.333, 8.7, 6.161], [12.489, 0.888, 8.776], [11.662, 3.682, 4.465], [9.342, 4.834, 9.015], [4.038, 9.933, 7.614], [11.6, 9.743, 9.51], [8.55, 6.515, 5.218], [0.558, 1.679, 0.832], [1.352, 8.433, 0.598], [6.789, 3.228, 10.001], [7.979, 2.112, 2.726], [2.713, 5.433, 11.98], [7.489, 10.025, 6.841], [0.552, 3.81, 10.288], [8.623, 3.975, 11.314], [9.8, 1.967, 11.642], [12.343, 6.5, 7.903], [1.388, 10.706, 1.458], [5.161, 6.39, 6.182], [5.554, 8.781, 6.225], [5.155, 6.502, 12.309], [4.95, 3.39, 12.442], [4.394, 12.063, 8.725], [7.684, 3.808, 1.106], [8.345, 4.681, 6.852], [2.713, 3.429, 1.819], [10.554, 8.109, 8.12], [10.486, 7.201, 11.632], [2.856, 9.565, 3.936], [1.916, 1.988, 9.843], [10.147, 0.804, 9.631], [8.148, 1.734, 8.582], [2.552, 1.416, 12.098], [3.162, 7.747, 11.673], [0.772, 2.107, 3.833], [5.567, 3.725, 3.053], [6.075, 9.554, 10.735], [0.836, 11.187, 8.947], [11.73, 3.186, 12.168], [8.48, 0.438, 0.423], [7.08, 7.486, 11.202], [3.222, 7.297, 3.226], [0.879, 11.517, 4.366], [3.918, 9.119, 9.853], [1.695, 1.139, 6.36], [9.871, 2.292, 4.005], [9.779, 11.008, 10.234], [5.382, 7.196, 2.163], [8.361, 11.553, 3.267], [3.27, 3.492, 4.891], [1.014, 9.069, 5.481], [1.891, 10.602, 6.953], [6.651, 0.038, 9.35], [3.366, 1.54, 7.952], [6.346, 5.946, 4.073]]}}, "run_times": ["melt and quenches on learned NEPs in LAMMPS, and an anneal on PET-MAD-S 1.6, 6 runs (97 to 104 atoms): 2,215 to 2,576 s each on 4 vCPUs (Intel Xeon).", "r²SCAN+rVV10 relaxation in VASP, 6 runs (97 to 104 atoms): 298 to 719 s each on 16 vCPUs (AMD EPYC, Intel Xeon).", "r²SCAN response to a field in VASP, with no result, 3 runs: 81 to 131 s each on 16 vCPUs (AMD EPYC).", "r²SCAN+rVV10 elastic constants in VASP, 6 runs (97 to 104 atoms): 711 to 1,669 s each on 16 vCPUs (AMD EPYC, Intel Xeon).", "HSE06 levels in VASP, 4 runs (97 to 104 atoms): 104 to 162 s each on 16 vCPUs (AMD EPYC).", "r²SCAN optical spectrum in VASP, 4 runs (97 to 104 atoms): 440 to 1,133 s each on 16 vCPUs (AMD EPYC).", "r²SCAN response to a field in VASP (97 atoms): 3,668 s on 16 vCPUs (AMD EPYC).", "r²SCAN response to a field in VASP (again, by damped steps, as the Born charges had missed their sum rule) (97 atoms): 12,339 s on 16 vCPUs (AMD EPYC).", "r²SCAN+rVV10 force constants in VASP (97 atoms): 664 s on 16 vCPUs (AMD EPYC)."]}